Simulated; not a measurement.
{"formula": "Na2NiVF7", "space_group": "Imma", "property": "relaxed structure and formation energy", "method": {"name": "r²SCAN+U (U = 2.4 eV on Ni and 1 eV on V)", "program": "dft", "known_error": "On oxides and halides with a U in our tests, it missed measured formation enthalpies by 0.03 eV per atom and volumes by 1% on average. Its competing phases and elements may have used any of our builds. Put on one zero, their energies agreed within 0.13 meV per atom in nine of ten, but about one magnetic run in fifty ended in another state."}, "notes": ["A learned potential took the relaxation's first steps, and DFT finished it. No distortion of lower symmetry was looked for, except any that an order of spins or orbitals brings, so the crystal may be unstable against one.", "The hull is built from a list of measured and predicted phases of these elements, in the same method. Most of those were relaxed by a learned potential and then loosely by DFT, which in a few left the potential's cell as it was.", "The energies of the metals with a U, and of O₂, F₂ and Cl₂, each have a shift that is fitted to measured formation enthalpies.", "In our tests on fluorides of Cr and Co, the method favoured the metal's higher valence by about 0.2 eV per metal atom, which bears on the energy above the hull.", "A label such as Na1 counts that element's sites, in the structure's order.", "The formation energy is relative to bcc Na, Ni's fitted energy, V's fitted energy and F₂'s fitted energy.", "Our list of phases has no other structure of this formula, so none was compared.", "In our tests on five chlorides and bromides, the gap in r²SCAN with a U was up to 1.5 eV too narrow. We have tested no fluoride, whose gap may be several eV too narrow.", "r²SCAN+U can choose the wrong magnetic order, or give one to a crystal that really has none."], "caution": "Some of these results are doubtful; see the notes after them.", "structure": {"cell": {"a": 7.221, "b": 10.253, "c": 7.434}, "sites": [["Na", "4a", 0, 0, 0], ["Na", "4c", 0.25, 0.25, 0.25], ["Ni", "4d", 0.25, 0.25, 0.75], ["V", "4b", 0, 0, 0.5], ["F", "4e", 0, 0.25, 0.8518], ["F", "8h", 0, 0.0913, 0.2691], ["F", "16j", 0.2014, 0.1167, 0.5608]], "relaxed_in": "r²SCAN+U (U = 2.4 eV on Ni and 1 eV on V)", "before_relaxation": {"source": "a calculated one from the Materials Project", "space_group": "Imma", "cell": {"a": 7.336, "b": 10.47, "c": 7.531}, "sites": [["Na", "4a", 0, 0, 0], ["Na", "4c", 0.25, 0.25, 0.25], ["Ni", "4d", 0.25, 0.25, 0.75], ["V", "4b", 0, 0, 0.5], ["F", "4e", 0, 0.25, 0.8505], ["F", "8h", 0, 0.0917, 0.269], ["F", "16j", 0.2012, 0.1168, 0.5632]]}}, "values": {"formation_energy_eV_per_atom": -2.911, "energy_above_hull_meV_per_atom": 7, "band_gap_eV": 1.8, "gap_is_direct": true, "least_direct_gap_eV": 1.8, "density_g_per_cm3": 3.48, "volume_Å3_per_atom": 12.51, "magnetic_order": "ferrimagnetic", "kind_of_order_is_decided_in_this_method": true, "net_moment_μB_per_formula_unit": 0.0, "dimensions_of_bonding": 3, "is_polar": false, "nearest_neighbours_Å": {"V–F": 1.94, "Ni–F": 1.96, "Na–F": 2.21}, "neighbours": {"Na1": "8 F (2 at 2.21, 4 at 2.51 and 2 at 2.79 Å, the nearest two 180° apart) [NaF₈ hexagonal bipyramid]", "Na2": "8 F (4 at 2.43 and 4 at 2.71 Å) [distorted NaF₈ cube]", "Ni": "6 F (2 at 1.96 and 4 at 1.99 Å) [NiF₆ octahedron, angles 84 to 96°]", "V": "6 F (4 at 1.94 and 2 at 1.96 Å) [VF₆ octahedron, angles 83 to 97°]", "F1": "2 Ni at 1.96 Å (135° apart) and 2 Na at 2.79 Å", "F2": "1 V at 1.96 Å and 3 Na (1 at 2.21 and 2 at 2.43 Å)", "F3": "1 V at 1.94 Å, 1 Ni at 1.99 Å (V–F–Ni 136°) and 2 Na at 2.51 and 2.71 Å"}, "shortest_distances_of_other_pairs_Å": {"Na–Na": 3.61, "Na–V": 3.61, "Ni–Ni": 3.61, "Na–Ni": 3.64, "Ni–V": 3.64}, "lowest_mixture_of_other_formulas": [{"formula": "NaVF4", "space_group": "P2_1/c", "share_of_atoms": 0.545, "formation_energy_eV_per_atom": -3.175}, {"formula": "NaNiF3", "space_group": "Pnma", "share_of_atoms": 0.455, "formation_energy_eV_per_atom": -2.61, "structure_is_from": "the Materials Project"}], "energy_above_that_mixture_meV_per_atom": 7}, "notes_on_the_results": {"notes": ["Through its 8 F, Na1 shares edges with 4 Na, 4 Ni and 2 V, and corners with 2 Na and 2 V. Through its 8 F, Na2 shares edges with 6 Na, 2 Ni and 4 V. Through its 6 F, Ni shares edges with 6 Na, and corners with 2 Ni (Ni–F–Ni 135°) and 4 V. Through its 6 F, V shares edges with 6 Na, and corners with 2 Na and 4 Ni.", "The relaxed crystal is itself among the listed phases, one from the Materials Project, and the Materials Project or the COD lists a sample in its space group.", "Occupations of the d shells' natural orbitals, out of 1 for each spin, with U = 2.4 eV on Ni and 1 eV on V: Ni, majority 1.00 × 5 and minority 1.00 × 3, 0.11, 0.10; V, majority 0.99 × 2, 0.20 × 2, 0.11 and minority 0.18 × 2, 0.09, 0.07 × 2.", "The electrons with a U may settle in several states, and this is the lowest that a search found in this cell.", "The band gap is direct, at the zone-boundary point k = (0, 1, 0). Both edges of the gap belong to the spin of the negative moments. Here k is in the reciprocal axes of the conventional cell."]}, "run_times": {"relaxation_and_ground_state": ["r²SCAN+U single point, 8 runs (22 atoms): from 12 s (45 k-points, light settings) to 41 s (45 k-points, spin-polarised) on 4 vCPUs (AMD EPYC), summing to 2.6 min.", "r²SCAN+U single point, 13 runs (spin-polarised): from 9 s (22 atoms, 45 k-points, light settings) to 78 s (44 atoms, 96 k-points) on 16 vCPUs (AMD EPYC), summing to 5.2 min.", "r²SCAN+U search for the lowest filling of the orbitals, 2 runs (22 atoms, 2×2×2 k-mesh, spin-polarised, light settings): 18 s to 4.1 min each on 4 vCPUs (AMD EPYC).", "r²SCAN+U relaxation, 3 runs (spin-polarised): from 21 s (22 atoms, 45 k-points, 6 steps) to 2.5 min (44 atoms, 96 k-points, 5 steps) on 16 vCPUs (AMD EPYC), summing to 3.5 min.", "r²SCAN+U single point with band energies, 2 runs (22 atoms, 192 k-points, spin-polarised): 15 s (bands at 8 k-points) and 25 s (bands at 54 k-points) on 16 vCPUs (AMD EPYC).", "Together these used 3.0 vCPU-hours."]}}